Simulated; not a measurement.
{"formula": "In3AsTeSe2", "space_group": "Cm", "property": "infrared spectrum", "method": {"name": "r²SCAN+rVV10, from the harmonic vibrations at Γ and the Born charges, with the response to a field in r²SCAN", "program": "our DFT code", "known_error": "In our tests of r²SCAN on 200 measured infrared and Raman lines of 41 crystals, half of the frequencies were within 1.6% and nine in ten within 7%, soft ones worst, but no intensity was compared with a measurement."}, "notes": ["By symmetry, the optical modes are 12A′ + 6A″, seen in both Raman and infrared spectra.", "Only a few kinds of bond are examined in naming a mode's motion, so it may also stretch others.", "The lines are at their harmonic, transverse frequencies. Stability away from Γ wasn't calculated. Intensities are areas, averaged over directions and for a mole of the formula as it's written. A relative one has the largest as 100. Brackets give the direction of the field that is absorbed. Only the main shares of the kinetic energy are given.", "The values leave out spin–orbit coupling.", "The remaining notes are on the crystal's structure and ground state.", "Without spin–orbit coupling, a narrow gap in r²SCAN+rVV10 of a compound of Sb, Te, Hg or Tl can be too wide as well as too narrow."], "caution": "Some of these results are doubtful; see the notes after them.", "structure": {"cell": {"a": 13.888, "b": 4.24, "c": 7.481, "beta": 99.71}, "sites": [["In", "2a", 0, 0, 0], ["In", "2a", 0.2327, 0, 0.7731], ["In", "2a", 0.4925, 0, 0.5147], ["As", "2a", 0.4253, 0, 0.8196], ["Te", "2a", 0.9032, 0, 0.3054], ["Se", "2a", 0.1843, 0, 0.0843], ["Se", "2a", 0.683, 0, 0.5559]], "relaxed_in": "r²SCAN+rVV10", "starting_structure": "a calculated one, made by putting other elements into a structure from the Materials Project or the Crystallography Open Database and relaxing it with the learned potential PET-OMat"}, "values": {"infrared_active_lines": 18, "strongest_line_cm-1": 155, "its_intensity_km_per_mol": 216, "total_intensity_km_per_mol": 1216, "highest_polar_longitudinal_frequency_cm-1": 247, "lines": [{"frequency_cm-1": 28, "symmetry": "A″ (∥ b)", "relative_intensity": 7, "raman_active": true, "kinetic_energy": "Se 62%, In 27%"}, {"frequency_cm-1": 43, "symmetry": "A′ (⊥ b)", "relative_intensity": 2, "raman_active": true, "kinetic_energy": "In 49%, Se 34%"}, {"frequency_cm-1": 46, "symmetry": "A″ (∥ b)", "relative_intensity": 2, "raman_active": true, "kinetic_energy": "In 50%, Se 43%"}, {"frequency_cm-1": 48, "symmetry": "A″ (∥ b)", "relative_intensity": 0, "raman_active": true, "kinetic_energy": "In 59%, Te 30%"}, {"frequency_cm-1": 65, "symmetry": "A′ (⊥ b)", "relative_intensity": 0, "raman_active": true, "kinetic_energy": "In 58%, Se 25%"}, {"frequency_cm-1": 74, "symmetry": "A′ (⊥ b)", "relative_intensity": 3, "raman_active": true, "kinetic_energy": "Te 46%, In 43%"}, {"frequency_cm-1": 123, "symmetry": "A′ (⊥ b)", "relative_intensity": 11, "raman_active": true, "kinetic_energy": "In 49%, Se 47%"}, {"frequency_cm-1": 148, "symmetry": "A′ (⊥ b)", "relative_intensity": 46, "raman_active": true, "kinetic_energy": "Te 52%, In 27%, Se 16%"}, {"frequency_cm-1": 155, "symmetry": "A′ (⊥ b)", "relative_intensity": 5, "raman_active": true, "kinetic_energy": "In 52%, Te 25%, Se 17%"}, {"frequency_cm-1": 155, "symmetry": "A″ (∥ b)", "relative_intensity": 100, "raman_active": true, "kinetic_energy": "Se 64%, In 35%", "motion": "stretches In–Se"}, {"frequency_cm-1": 157, "symmetry": "A″ (∥ b)", "relative_intensity": 24, "raman_active": true, "kinetic_energy": "Te 49%, In 48%"}, {"frequency_cm-1": 162, "symmetry": "A′ (⊥ b)", "relative_intensity": 10, "raman_active": true, "kinetic_energy": "Se 57%, In 33%"}, {"frequency_cm-1": 196, "symmetry": "A′ (⊥ b)", "relative_intensity": 75, "raman_active": true, "kinetic_energy": "In 40%, Se 34%, As 21%", "motion": "stretches In–Se"}, {"frequency_cm-1": 211, "symmetry": "A″ (∥ b)", "relative_intensity": 64, "raman_active": true, "kinetic_energy": "As 67%, In 33%", "motion": "stretches In–As"}, {"frequency_cm-1": 214, "symmetry": "A′ (⊥ b)", "relative_intensity": 29, "raman_active": true, "kinetic_energy": "As 35%, In 33%, Se 31%", "motion": "stretches In–Se and In–As"}, {"frequency_cm-1": 221, "symmetry": "A′ (⊥ b)", "relative_intensity": 61, "raman_active": true, "kinetic_energy": "As 62%, In 32%", "motion": "stretches In–As"}, {"frequency_cm-1": 227, "symmetry": "A′ (⊥ b)", "relative_intensity": 81, "raman_active": true, "kinetic_energy": "Se 51%, In 44%", "motion": "stretches In–Se"}, {"frequency_cm-1": 235, "symmetry": "A′ (⊥ b)", "relative_intensity": 40, "raman_active": true, "kinetic_energy": "In 42%, Se 36%, As 21%", "motion": "stretches In–Se and In–As"}]}, "ground_state": {"method": "r²SCAN+rVV10", "program": "our DFT code", "energy_above_hull_meV_per_atom": 22, "magnetic_order": "none"}, "repeats": [{"of": "the infrared spectrum", "report": ["The force constants were calculated again, by displacements in VASP with r²SCAN+rVV10, on the first calculation's structure, with no atom relaxed again. The highest mode lies at 235 cm⁻¹. The line at 155 cm⁻¹ moves to 156. The strengths weren't repeated, so the choice of the strongest line is the first calculation's. In r²SCAN+rVV10 the least direct gap is only 0.72 eV, and under 1 eV VASP's response needs more k-points than we give it time for.", "A value that rests on strengths which weren't repeated (here the strength of the strongest infrared line; the strength per volume of all the infrared lines; the share of the strongest infrared line in the strength of all) isn't checked by this."], "run_times": {"this_calculation": ["Our DFT code, r²SCAN+rVV10 finite-difference Γ-point phonons with their ground state (7 atoms, 768 k-points): 16 min on 16 vCPUs (Intel Xeon)."]}}], "notes_on_the_results": {"notes": ["The second strongest line, at 227 cm⁻¹, is 81% as strong as the strongest, so a small error could make them change places.", "The Born charges, as means over directions and each element's atoms, are 2.70 for In, −2.21 for As, −1.82 for Te and −2.03 for Se. A line's dipole needn't follow from the mean Born charges, since their principal values run from 2.16 to 3.14 for In, from −2.68 to −0.46 for Te and from −2.97 to −0.93 for Se."]}, "run_times": {"this_property": ["Our DFT code, r²SCAN+rVV10 finite-difference Γ-point phonons with their ground state (7 atoms, 200 k-points): 5.1 min on 16 vCPUs (Intel Xeon).", "Our DFT code, r²SCAN DFPT permittivity and Born charges with their ground state (7 atoms, 200 k-points, further k-points of its own for the field's response): 4.3 min on 16 vCPUs (Intel Xeon).", "Together these used 2.5 vCPU-hours."]}}